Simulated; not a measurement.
{"material": "amorphous SiO₂/largely crystalline HfO₂ with an oxide layer of 75% Ti and 25% Sr", "family": "dipole layers between amorphous silica and largely crystalline hafnia", "design": {"dopant": "Ti", "codopant": "Sr", "share": 25}, "added_cations_1e14_per_cm2": {"Sr": 1.81, "Ti": 5.44}, "method": "Learned potentials made this structure. NEP89 quenched the two films, and PET-MAD relaxed them, and then, with every mass set to 25 u, melted the middle of the stack at 5000 K, held it at 3200 K for 4.5 ps, cooled it to 1400 K in 9 ps and then to 100 K, and relaxed it. r²SCAN at 500 eV (PAW, Γ point, dipole correction) then relaxed it for up to 12 steps, towards 0.12 eV/Å. Atoms tagged 0 stayed where the potentials put them, and those tagged 2 moved as one body. The undoped stacks' and crystalline oxides' values were calculated beforehand in the DFT code, with the same PAW files. A threshold shift is the vacuum step of a blank, which is the same stack with a layer of HfO₂, less this stack's.", "check_against_measurements": "This method missed its check: for six elements, differences between mean shifts were 0.32 V off, where 0.25 was allowed and predicting no change gives 0.44. That supports a large change's direction, and not its size. The other quantities are unchecked. Measured with Sr alone, in other stacks: the most negative of five caps of unknown dose (Kirsch et al., Applied Physics Letters, 2008), whose shifts were 0.25 to 0.6 V in size (Sivasubramani et al., VLSI Symposium 2007). Measured with Ti alone, in other stacks: about +0.25 V for 1 nm of its oxide (Maeng et al., Applied Physics Letters 96, 082905, 2010).", "limits": "There is no silicon channel, gate metal or fixed charge, and the layer was put at the interface by hand. The potentials have no explicit long-range electrostatics. PET-MAD's energies favour large dipoles more than r²SCAN's do, so it probably exaggerates differences between layers. The slab's free faces can set its gap. The melt's height is fixed by an assumed volume for each oxide, which the added thickness mostly repeats.", "note": "This is one small glass. Its step scatters from glass to glass by 0.6 to 1.2 V, depending on the layer, so only the mean of many is a prediction. A state's shares are as the DFT code divides it among the atoms, and another division would give other shares.", "zero_of_the_shifts": "The blank only adds HfO₂ to HfO₂, which should shift nothing, yet its vacuum step lies 0.26 ± 0.05 V from that of the stack with no layer, for an unknown cause. So the zero of these shifts is unsure by about that much, and those from the blank were mostly more negative than the measured ones.", "threshold_shift_of_all_cells_V": {"mean": -0.443, "standard_error": 0.079, "cells": 128, "mean_from_the_stack_with_no_layer": -0.178}, "r2SCAN": {"vacuum_step_hafnia_less_silica_eV": -1.327, "slab_gap_eV": 2.891, "highest_filled_state_shares": {"O": 0.93, "Si": 0.05, "Hf": 0.0, "Sr": 0.02, "Ti": 0.0}, "lowest_empty_state_shares": {"O": 0.19, "Si": 0.0, "Hf": 0.04, "Sr": 0.0, "Ti": 0.76}, "threshold_shift_V": -0.353, "largest_force_left_eV_per_angstrom": 0.096, "dopants": {"Sr": {"effective_coordination_number": 4.49, "oxygen_bond_angstrom": 2.516, "share_of_its_oxygens_on_Si": 0.67, "share_of_its_oxygens_on_Hf": 0.22}, "Ti": {"effective_coordination_number": 4.3, "oxygen_bond_angstrom": 1.854, "share_of_its_oxygens_on_Si": 0.26, "share_of_its_oxygens_on_Hf": 0.7}}, "Si_O_Si_bridges": 43, "oxygens_on_one_Si": 10, "O_O_bonds": 0}, "structure_from_the_learned_potentials": {"cell_angstrom": [10.5, 10.5, 29.0], "elements": "O O Si O O Si O Si Si O O O Si O O O O O O O O O O Si O O O O O Si Si O Si Si O O O O Si O O O O Si Si O Si Si Si O O Si Si O Si O O O Si O O O Si O Si O O Si O O O Si O O Hf O O O Hf O Hf O O O O O O Hf O O Hf O O O O O Hf O Hf O Hf O Hf O Hf Hf O Hf Hf Hf O Hf O O Hf O O Hf O Hf O Hf O O O O O O O O Hf Hf O Hf O O O O Hf O Hf O O O Sr Ti O O O Sr Ti O O O O O Ti O O Ti O O Ti Ti O O", "tags": "1011100100000111101111000110011001011110001000101000001011010010000110101212212112111221121111211222112222122221212121221122122111121112222112121111111111111111111111", "positions_angstrom": [[7.304, 8.427, 11.793], [4.267, 9.809, 8.786], [2.233, 2.767, 10.45], [8.243, 5.421, 13.358], [0.961, 2.6, 11.432], [1.011, 0.326, 6.738], [6.202, 9.382, 6.865], [6.431, 1.607, 12.628], [4.406, 6.244, 7.207], [1.91, 1.123, 5.637], [3.037, 5.492, 7.598], [6.726, 3.792, 5.178], [10.164, 8.204, 6.626], [1.112, 6.43, 9.992], [9.843, 3.325, 13.618], [3.33, 9.269, 13.244], [9.114, 1.764, 11.7], [7.624, 4.59, 7.596], [2.413, 9.566, 10.638], [5.601, 1.73, 16.077], [0.432, 0.953, 13.437], [2.808, 1.402, 9.847], [8.337, 10.475, 7.856], [10.288, 6.881, 9.167], [7.386, 8.302, 8.904], [1.84, 3.84, 9.314], [8.597, 10.152, 10.382], [5.408, 3.419, 7.459], [9.9, 5.67, 8.161], [2.678, 8.646, 11.932], [7.541, 9.219, 13.254], [10.489, 1.35, 7.444], [3.357, 1.663, 6.164], [1.839, 6.532, 11.412], [8.288, 2.269, 6.524], [3.358, 3.423, 11.406], [3.352, 7.211, 11.358], [1.79, 5.235, 12.345], [8.129, 8.593, 10.354], [9.252, 4.658, 5.674], [2.946, 2.609, 7.445], [0.332, 9.541, 6.013], [7.16, 0.286, 13.256], [2.288, 4.052, 7.773], [7.985, 3.82, 6.206], [8.599, 2.178, 9.16], [8.208, 1.256, 10.489], [4.647, 9.438, 7.245], [2.833, 10.393, 9.301], [0.233, 6.815, 5.991], [1.908, 10.267, 7.963], [6.268, 4.406, 8.449], [8.918, 1.454, 7.762], [4.84, 5.424, 5.841], [10.39, 2.19, 12.554], [10.433, 8.205, 8.24], [1.098, 9.207, 15.118], [6.444, 4.08, 9.976], [7.622, 9.087, 7.519], [9.247, 7.388, 10.35], [4.16, 0.255, 6.392], [5.475, 5.844, 8.416], [8.289, 3.909, 13.85], [4.175, 7.852, 6.997], [10.364, 5.351, 6.629], [8.543, 8.26, 6.466], [1.026, 4.237, 6.772], [2.909, 4.121, 12.809], [4.297, 4.482, 13.51], [4.233, 2.712, 5.248], [6.667, 1.388, 11.011], [5.255, 3.833, 5.863], [0.484, 5.996, 18.257], [6.687, 0.734, 23.762], [6.672, 2.555, 19.729], [6.69, 4.233, 23.772], [1.436, 0.732, 23.763], [7.619, 9.781, 17.598], [2.731, 9.474, 23.394], [10.417, 9.537, 18.273], [6.91, 5.797, 19.598], [9.457, 2.482, 22.003], [0.435, 0.708, 20.293], [8.442, 5.863, 18.223], [7.838, 2.517, 17.872], [9.128, 7.734, 23.815], [6.735, 5.98, 21.81], [4.171, 2.688, 14.848], [5.554, 4.277, 20.275], [6.732, 9.483, 21.805], [1.898, 5.93, 19.609], [2.232, 3.132, 13.956], [0.333, 7.733, 20.157], [3.54, 5.956, 18.141], [6.736, 2.49, 21.808], [2.804, 3.271, 16.671], [9.626, 4.238, 18.435], [1.484, 5.978, 21.81], [2.734, 2.477, 23.396], [6.688, 7.735, 23.764], [6.753, 9.609, 19.625], [3.268, 0.741, 15.663], [7.983, 9.48, 23.389], [4.204, 9.476, 22.003], [0.07, 0.731, 22.289], [7.984, 2.48, 23.393], [10.493, 2.285, 18.395], [7.984, 5.98, 23.396], [2.732, 5.975, 23.398], [0.069, 7.73, 22.29], [3.877, 7.728, 23.821], [4.195, 0.866, 17.56], [3.882, 4.226, 23.822], [4.972, 2.511, 18.386], [5.318, 7.728, 22.293], [8.031, 7.907, 19.658], [4.206, 5.978, 22.01], [9.169, 0.743, 17.996], [1.435, 7.727, 23.766], [0.072, 4.231, 22.293], [0.398, 4.24, 20.12], [1.386, 9.514, 19.683], [9.128, 0.728, 23.814], [9.455, 9.482, 21.997], [7.771, 3.727, 15.381], [3.876, 0.722, 23.816], [1.486, 2.487, 21.809], [4.968, 4.147, 16.01], [8.997, 7.766, 16.399], [5.601, 0.775, 20.247], [4.4, 7.81, 18.136], [5.323, 4.23, 22.297], [3.568, 8.587, 16.381], [1.508, 2.39, 19.69], [2.58, 0.735, 18.832], [4.208, 2.48, 22.009], [1.482, 9.478, 21.807], [9.131, 4.229, 23.816], [5.317, 0.728, 22.291], [5.495, 7.621, 19.953], [9.564, 7.57, 18.436], [1.439, 4.23, 23.771], [1.508, 5.576, 15.166], [9.456, 5.98, 22.006], [10.13, 6.824, 14.272], [1.292, 3.972, 15.613], [8.054, 0.699, 19.695], [2.718, 8.003, 19.341], [4.962, 1.738, 13.243], [6.118, 5.277, 11.904], [6.577, 3.302, 16.646], [7.179, 3.034, 12.996], [6.814, 8.525, 14.523], [9.44, 0.6, 15.958], [1.242, 7.826, 12.277], [8.106, 4.089, 19.926], [2.892, 9.532, 15.066], [10.247, 4.016, 16.506], [6.117, 4.701, 17.969], [4.133, 4.22, 17.829], [2.767, 3.98, 19.307], [6.181, 7.394, 17.223], [10.213, 10.284, 14.612], [7.321, 8.421, 16.334], [9.144, 9.13, 13.604], [5.092, 9.767, 18.261]]}, "structure_after_r2SCAN": {"cell_angstrom": [10.5, 10.5, 29.0], "elements": "O O Si O O Si O Si Si O O O Si O O O O O O O O O O Si O O O O O Si Si O Si Si O O O O Si O O O O Si Si O Si Si Si O O Si Si O Si O O O Si O O O Si O Si O O Si O O O Si O O Hf O O O Hf O Hf O O O O O O Hf O O Hf O O O O O Hf O Hf O Hf O Hf O Hf Hf O Hf Hf Hf O Hf O O Hf O O Hf O Hf O Hf O O O O O O O O Hf Hf O Hf O O O O Hf O Hf O O O Sr Ti O O O Sr Ti O O O O O Ti O O Ti O O Ti Ti O O", "tags": "1011100100000111101111000110011001011110001000101000001011010010000110101212212112111221121111211222112222122221212121221122122111121112222112121111111111111111111111", "positions_angstrom": [[7.314, 8.422, 11.757], [4.267, 9.809, 8.786], [2.338, 2.775, 10.414], [8.277, 5.378, 13.263], [1.059, 2.544, 11.346], [1.011, 0.326, 6.738], [6.202, 9.382, 6.865], [6.498, 1.546, 12.52], [4.406, 6.244, 7.207], [1.91, 1.123, 5.637], [3.037, 5.492, 7.598], [6.726, 3.792, 5.178], [10.164, 8.204, 6.626], [1.138, 6.448, 9.95], [9.939, 3.348, 13.368], [3.511, 9.225, 13.137], [9.211, 1.637, 11.647], [7.624, 4.59, 7.596], [2.41, 9.602, 10.619], [5.823, 1.485, 15.806], [0.576, 0.918, 13.348], [2.92, 1.424, 9.795], [8.337, 10.475, 7.856], [10.288, 6.881, 9.167], [7.386, 8.302, 8.904], [1.888, 3.863, 9.319], [8.706, 10.087, 10.329], [5.408, 3.419, 7.459], [9.9, 5.67, 8.161], [2.769, 8.645, 11.854], [7.63, 9.193, 13.21], [10.489, 1.35, 7.444], [3.357, 1.663, 6.164], [1.925, 6.54, 11.333], [8.288, 2.269, 6.524], [3.45, 3.446, 11.366], [3.425, 7.225, 11.231], [1.88, 5.247, 12.275], [8.153, 8.567, 10.334], [9.252, 4.658, 5.674], [2.946, 2.609, 7.445], [0.332, 9.541, 6.013], [7.228, 0.254, 13.214], [2.288, 4.052, 7.773], [7.985, 3.82, 6.206], [8.599, 2.178, 9.16], [8.282, 1.179, 10.444], [4.647, 9.438, 7.245], [2.85, 10.413, 9.284], [0.233, 6.815, 5.991], [1.908, 10.267, 7.963], [6.268, 4.406, 8.449], [8.918, 1.454, 7.762], [4.84, 5.424, 5.841], [10.494, 2.127, 12.452], [10.433, 8.205, 8.24], [1.293, 9.119, 14.983], [6.45, 4.062, 9.966], [7.622, 9.087, 7.519], [9.246, 7.341, 10.35], [4.16, 0.255, 6.392], [5.475, 5.844, 8.416], [8.39, 3.842, 13.66], [4.175, 7.852, 6.997], [10.364, 5.351, 6.629], [8.543, 8.26, 6.466], [1.026, 4.237, 6.772], [3.009, 4.15, 12.767], [4.4, 4.493, 13.468], [4.233, 2.712, 5.248], [6.733, 1.272, 10.922], [5.255, 3.833, 5.863], [0.868, 5.774, 18.005], [7.047, 0.517, 23.495], [7.017, 2.346, 19.47], [7.05, 4.016, 23.505], [1.796, 0.515, 23.496], [8.068, 9.52, 17.464], [3.091, 9.257, 23.126], [10.826, 9.292, 17.996], [7.27, 5.616, 19.337], [9.817, 2.265, 21.736], [0.735, 0.506, 19.976], [8.81, 5.662, 17.99], [8.207, 2.267, 17.671], [9.489, 7.517, 23.548], [7.095, 5.763, 21.543], [4.326, 2.609, 14.732], [5.859, 4.074, 19.986], [7.092, 9.266, 21.538], [2.258, 5.731, 19.379], [2.341, 3.15, 13.902], [0.696, 7.516, 19.894], [3.938, 5.768, 17.953], [7.096, 2.273, 21.541], [3.11, 3.27, 16.555], [9.942, 4.012, 18.203], [1.844, 5.761, 21.543], [3.094, 2.26, 23.129], [7.048, 7.518, 23.496], [7.149, 9.399, 19.41], [3.392, 0.714, 15.499], [8.343, 9.263, 23.122], [4.564, 9.259, 21.736], [0.43, 0.514, 22.022], [8.344, 2.263, 23.126], [10.925, 2.117, 18.072], [8.344, 5.764, 23.128], [3.093, 5.758, 23.131], [0.429, 7.514, 22.022], [4.237, 7.511, 23.553], [4.542, 0.567, 17.293], [4.242, 4.009, 23.555], [5.315, 2.222, 18.13], [5.678, 7.511, 22.025], [8.404, 7.659, 19.446], [4.566, 5.761, 21.742], [9.614, 0.528, 17.893], [1.796, 7.51, 23.498], [0.433, 4.014, 22.026], [0.748, 4.008, 19.86], [1.761, 9.31, 19.429], [9.488, 0.511, 23.547], [9.815, 9.265, 21.73], [8.037, 3.512, 15.205], [4.236, 0.505, 23.549], [1.846, 2.27, 21.542], [5.32, 3.935, 15.854], [9.282, 7.547, 16.164], [5.96, 0.555, 19.988], [4.738, 7.645, 17.949], [5.683, 4.013, 22.03], [3.824, 8.704, 16.35], [1.891, 2.195, 19.429], [2.952, 0.5, 18.611], [4.569, 2.263, 21.742], [1.842, 9.262, 21.539], [9.492, 4.012, 23.549], [5.678, 0.511, 22.023], [5.846, 7.434, 19.734], [9.927, 7.351, 18.195], [1.799, 4.013, 23.504], [1.786, 5.669, 15.058], [9.816, 5.764, 21.739], [10.294, 6.661, 14.076], [1.63, 4.066, 15.574], [8.434, 0.502, 19.52], [3.091, 7.791, 19.165], [5.011, 1.688, 13.076], [6.172, 5.313, 11.868], [6.882, 2.984, 16.438], [7.242, 2.983, 12.846], [6.93, 8.472, 14.476], [9.661, 0.463, 15.838], [1.348, 7.824, 12.227], [8.449, 3.895, 19.696], [3.056, 9.5, 14.944], [10.489, 3.943, 16.239], [6.538, 4.398, 17.758], [4.56, 4.025, 17.735], [3.158, 3.79, 19.159], [6.52, 7.113, 17.092], [10.39, 10.182, 14.47], [7.617, 8.214, 16.207], [9.242, 9.075, 13.492], [5.565, 9.549, 18.008]]}, "run_times": ["melt and quench of 2 cells with the learned potential PET-MAD, 64 runs (166 atoms): 2,059 to 6,243 s each on 4 vCPUs (AMD EPYC, Intel Xeon).", "r²SCAN relaxation, 128 runs (166 atoms): 95 to 902 s each on 16 vCPUs (AMD EPYC, Intel Xeon).", "HSE06 single point, 4 runs (166 atoms): 474 to 616 s each on 16 vCPUs (AMD EPYC)."]}